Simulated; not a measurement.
{"formula": "Pd2HfAl", "space_group": "Fm-3m", "property": "sound speeds, the Debye temperature, and rough estimates of the thermal conductivity", "method": {"name": "Christoffel's equation for sound, starting from the crystal as relaxed in vdW-DF-cx", "program": "VASP 6.6.1", "run_in": "vdW-DF-cx", "by_quantity": ["Debye temperature, longitudinal speed of sound, transverse speed of sound: vdW-DF-cx, from the elastic constants"], "in_general": "The elastic constants, from strained cells in the ground state's own method, give the speeds and the Debye temperature. Cahill's model gives the conductivity of a glass, and Slack's formula a rough one for the crystal, with no scattering calculated and the anharmonicity guessed from Poisson's ratio. In our test on 51 measured crystals, with r²SCAN's elastic constants, Slack's was typically off by a factor of 2.6, either way. The ground state's own program gives the stresses. Our own scripts fit the elastic constants to them, and apply the published formulas."}, "caution": "Some of these results are doubtful; see the notes after them.", "structure": {"cell": {"a": 6.361}, "sites": [["Pd", "8c", 0.25, 0.25, 0.25], ["Hf", "4a", 0, 0, 0], ["Al", "4b", 0.5, 0.5, 0.5]], "relaxed_in": "vdW-DF-cx", "starting_structure": "a calculated one from the Materials Project"}, "values": {"longitudinal_sound_speed_of_a_polycrystal_in_km/s": 4.31, "shear_sound_speed_of_a_polycrystal_in_km/s": 1.44, "Debye_mean_of_the_sound_speeds_in_km/s": 1.63, "highest_sound_speed_in_any_direction_in_km/s": 4.36, "lowest_sound_speed_in_any_direction_in_km/s": 1.29, "acoustic_impedance_of_a_polycrystal_in_MRayl": 46.6, "Debye_temperature_from_the_elastic_constants_in_K": 193, "least_lattice_thermal_conductivity_at_300_K_by_Cahill's_model_in_W/(m_K)": 0.58, "lattice_thermal_conductivity_at_300_K_by_Slack's_formula_in_W/(m_K)": null}, "notes_on_the_results": {"notes": ["Sound, from the elastic constants by VASP's vdW-DF-cx: in a polycrystal 4.31 km/s lengthwise and 1.44 in shear, from a bulk modulus of 171 GPa, a shear modulus of 22.3 GPa and a density of 10.79 g/cm³. Its acoustic impedance is 46.6 MRayl.", "The three waves' speeds in km/s are 4.25, 1.55 and 1.55 along a. Over all directions they range from 1.29 to 4.36.", "Debye temperature: 193 K, from a mean speed of 1.63 km/s, which is over the single crystal's directions and weights the slowest waves most.", "Cahill's model gives 0.58 W/(m K) at 300 K for the conductivity that its lattice would have as a glass, which is roughly the least that it could have.", "In vdW-DF-cx it is a metal, whose electrons carry and scatter heat, so Slack's estimate is left out.", "A strain moves atoms by up to 0.07 Å, so a constant may depend on the strain's size."]}, "run_times": {"this_calculation": ["The learned potential PET-OMat, finite-difference Hessian to precondition DFT's relaxation, 3 runs (4 atoms): 1 to 7 s each on 4 vCPUs (Intel Xeon), summing to 15 s.", "VASP, vdW-DF-cx relaxation in a fixed cell for the elastic constants, 3 runs (4 atoms, 17×17×17 k-mesh): from 76 s (1 step) to 23 min (7 steps) on 16 vCPUs, summing to 36 min.", "VASP, vdW-DF-cx single point for the elastic constants (4 atoms, 17×17×17 k-mesh): 91 s on 16 vCPUs (AMD EPYC).", "Together these used 10 vCPU-hours."]}}